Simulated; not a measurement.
{"formula": "BaBe2Si2O7", "space_group": "Pnma", "property": "band gap under pressure", "method": {"name": "r²SCAN, from cells of slightly less and more volume with the shape and atoms relaxed, at 0 K", "program": "dft", "known_error": "In our tests of r²SCAN on nine mostly stiff crystals without moments, the gap's dE/d ln V was on average 1.0 eV from the measured one and its dE/dP 7 meV per GPa, though a soft crystal's error per GPa can be many times that."}, "notes": ["The remaining notes are on the crystal's structure and ground state.", "The gap in r²SCAN is typically 20 to 30% too narrow, by our tests."], "structure": {"cell": {"a": 9.812, "b": 11.677, "c": 4.676}, "sites": [["Ba", "4c", 0.1517, 0.25, 0.2492], ["Be", "8d", 0.1627, 0.0007, 0.7013], ["Si", "8d", 0.0884, 0.6217, 0.199], ["O", "4c", 0.3548, 0.25, 0.7937], ["O", "8d", 0.0702, 0.1143, 0.7172], ["O", "8d", 0.108, 0.6126, 0.857], ["O", "8d", 0.1878, 0.5292, 0.3571]], "relaxed_in": "r²SCAN", "starting_structure": "a measured one from the Crystallography Open Database"}, "values": {"gap_slope_with_pressure_meV_per_GPa": 84.4, "gap_slope_with_log_volume_eV": -7.83, "least_direct_gap_slope_with_log_volume_eV": -7.68, "hydrostatic_bulk_modulus_GPa": 92.8}, "ground_state": {"method": "r²SCAN", "program": "dft", "energy_above_hull_meV_per_atom": 0, "band_gap_eV": 6.58, "magnetic_order": "none"}, "notes_on_the_results": {"notes": ["With 2% less and more volume (steps of 0.02 in ln V), and the shape and atoms relaxed, the pressure changes by +1.92 and −1.79 GPa, which is a bulk modulus of 92.8 GPa. Each 1% of volume changes a by 0.27%, b by 0.40% and c by 0.33%.", "The r²SCAN gap changes by +157 meV when squeezed and by −156 meV when stretched, so dE/d ln V is −7.83 eV and dE/dP is 84.4 meV per GPa.", "The least direct gap changes by +153 meV when squeezed and by −154 meV when stretched, so its dE/d ln V is −7.68 eV and its dE/dP is 82.8 meV per GPa."]}, "run_times": {"this_property": ["r²SCAN relaxation in a fixed cell, 6 runs (48 atoms, 72 k-points): from 22 s (2 steps) to 76 s (5 steps) on 16 vCPUs, summing to 4.7 min.", "r²SCAN single point with band energies, 3 runs (48 atoms, bands at 26 k-points): from 10 s (20 k-points) to 29 s (16 k-points) on 16 vCPUs, summing to 63 s.", "Together these used 92 vCPU-minutes."]}}